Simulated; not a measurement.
{"formula": "KCuTe", "space_group": "P6_3/mmc", "property": "Bader charges", "method": {"name": "r²SCAN+rVV10, with Bader's analysis of the density", "program": "our DFT code", "known_error": "In our tests on over 100 crystals, our DFT code's and VASP's mean charges of an element differed by 0.01 e in the median, and by about 0.3 e at most, in perchlorates, where our DFT code's match a calculation with all the electrons."}, "notes": ["A Bader charge is not an oxidation state: in a salt it's usually smaller, and in an alloy it also counts how the atoms share the space.", "Our own script averages the atoms' charges, and gives any maximum of the density on a bond between two like atoms of a non-metal or metalloid to those atoms.", "The values leave out spin–orbit coupling.", "The remaining notes are on the crystal's structure and ground state.", "r²SCAN+rVV10 puts Cu's and Ag's filled d levels too high, so such a compound's gap is typically 0.6 to 1.1 eV too narrow, and can close.", "With spin–orbit coupling a gap in r²SCAN+rVV10 is usually too narrow, so it needn't be nearer the real one than the gap without."], "values": {"mean_charges_e": {"K": 0.78, "Cu": 0.06, "Te": -0.84}, "mean_basin_volumes_Å3": {"K": 21.3, "Cu": 20.7, "Te": 41.8}}, "structure": {"cell": {"a": 4.424, "c": 9.887}, "sites": [["K", "2a", 0, 0, 0], ["Cu", "2c", "1/3", "2/3", 0.25], ["Te", "2d", "1/3", "2/3", 0.75]], "relaxed_in": "r²SCAN+rVV10", "starting_structure": "a measured one from the Crystallography Open Database"}, "ground_state": {"method": "r²SCAN+rVV10", "program": "our DFT code", "energy_above_hull_meV_per_atom": 2, "magnetic_order": "none"}, "run_times": {"this_property": ["Our DFT code, r²SCAN+rVV10 single point with Bader charges (6 atoms, 324 k-points): 11 s on 4 vCPUs (AMD EPYC)."]}}